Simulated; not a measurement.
{"formula": "C3H3InO6", "space_group": "P6_3", "property": "point defect", "of": {"defect": "interstitial H"}, "method": {"name": "HSE06 supercell at one k-point, with the atoms held where r²SCAN+rVV10 left them after a search in PBEsol, and corrected for its size", "program": "VASP 6.6.1, with our DFT code for the band gap and the permittivities, and pydefect 0.10.1 for the correction", "known_error": "Hydrogen's levels were 0.09 eV from measured ones on average in eight semiconductors, though in wide gaps it came out deep where a shallow state is also seen."}, "notes": ["Charges from +1 to −1 were calculated, in a supercell of 156 atoms whose images lie 12.5 Å apart. There, at one mean-value k-point, away from Γ, VASP relaxed ten defect structures with PBEsol, and then, with r²SCAN+rVV10, the best at each charge that the defect held. A relaxation stops, often at its first step in the second functional, once it is predicted to gain under 4 meV more in the first or 8 meV in the second, and that gain is counted. One that runs out of steps may have up to 50 meV left. The size correction (after Kumagai and Oba) uses a static permittivity of 4.6 to 5.0 by axis.", "Only its likeliest places were calculated, so a lower one may have been missed. Only the nearest neighbours are listed, so longer bonds may be left out.", "The remaining notes are on the crystal's structure and ground state.", "The gap in r²SCAN+rVV10 is typically 20 to 30% too narrow, by our tests."], "caution": "Some of these results are doubtful; see the notes after them.", "structure": {"cell": {"a": 12.521, "c": 6.734}, "sites": [["In", "6c", 0.0199, 0.3458, 0], ["H", "6c", -0.0148, 0.1419, 0.6744], ["H", "6c", 0.2039, 0.6971, 0.788], ["H", "6c", 0.2197, 0.5382, 0.268], ["C", "6c", 0.0802, 0.2182, 0.6601], ["C", "6c", 0.1251, 0.6066, 0.8239], ["C", "6c", 0.2243, 0.7639, 0.2827], ["O", "6c", 0.0196, 0.5775, 0.7601], ["O", "6c", 0.0477, 0.8485, 0.5531], ["O", "6c", 0.1124, 0.3187, 0.7478], ["O", "6c", 0.1469, 0.5374, 0.9313], ["O", "6c", 0.1555, 0.6815, 0.4043], ["O", "6c", 0.1736, 0.3647, 0.1812]], "relaxed_in": "r²SCAN+rVV10", "starting_structure": "a measured one from the Crystallography Open Database"}, "values": {"host_band_gap_eV": 6.8, "stable_charges": [1, -1], "transition_levels": [{"charges": "+1/-1", "above_valence_band_eV": 3.98, "below_conduction_band_eV": 2.82}]}, "ground_state": {"method": "r²SCAN+rVV10", "program": "our DFT code", "energy_above_hull_meV_per_atom": 130, "magnetic_order": "none"}, "notes_on_the_results": {"notes": ["VASP then ran HSE06 on three of the defect's structures and on the perfect cell, with the atoms held. Those are the states that were stable in r²SCAN or might become so, and the hybrid hasn't tested any other charge. The valence-band top is the perfect cell's highest level, moved by r²SCAN's step from its k-point to the true top, and the gap of 6.8 eV is HSE06's by our DFT code.", "As the Fermi level rises through the gap, the defect's charge goes from +1 to −1. (+1/−1) lies 3.98 eV above the valence-band top and 2.82 eV below the conduction-band bottom. It takes more than one electron at once (negative U), and there the charge 0 lies 0.99 eV higher.", "Counting from the valence-band top, the study from r²SCAN+rVV10's energies, in the same gap, has (+1/−1) at 3.88 eV.", "At a charge of +1, it has 1 O at 1.04 Å, and one H atom has moved 1.0 Å off its site. At a charge of −1, it has 1 C at 1.11 Å.", "HSE06 often makes so wide a gap too narrow, by a few tenths of an eV or, in the widest, by over 2 eV, so levels may lie further from one edge or both than is given, and one just inside the true gap may be missed."]}, "run_times": {"this_property": ["Our DFT code, r²SCAN single point, 2 runs (78 atoms): 17 s (16 k-points) and 25 s (54 k-points) on 16 vCPUs.", "Our DFT code, r²SCAN single point with band energies, 3 runs (78 atoms): from 13 s (16 k-points, bands at 3 k-points) to 29 s (16 k-points, bands at 28 k-points) on 16 vCPUs (AMD EPYC), summing to 61 s.", "Our DFT code, HSE06 single point (78 atoms, 12 k-points): 3.9 min on 32 vCPUs (Intel Xeon).", "Our DFT code, r²SCAN DFPT Γ-point phonons, permittivity and Born charges with their ground state (78 atoms, 16 k-points, further k-points of its own for the field's response): 7.1 min on 16 vCPUs (AMD EPYC).", "pydefect, finite-size charge corrections, 14 runs: 2 to 4 s each on 4 vCPUs, summing to 35 s.", "Its runs, timed or not, include those on the perfect crystal, and the semilocal search for the defect's structures."]}}